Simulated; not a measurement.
{"formula": "TbNiSb", "space_group": "F-43m", "property": "Bader charges", "method": {"name": "r²SCAN, with Bader's analysis of the density", "program": "our DFT code", "known_error": "In our tests on ten compounds of lanthanides with 4f in the core, our DFT code's charge on the lanthanide was 0.03 to 0.08 e higher than VASP's, and no other element's differed by more."}, "notes": ["A Bader charge is not an oxidation state: in a salt it's usually smaller, and in an alloy it also counts how the atoms share the space.", "Our own script averages the atoms' charges, and gives any maximum of the density on a bond between two like atoms of a non-metal or metalloid to those atoms.", "The values leave out spin–orbit coupling.", "The remaining notes are on the crystal's structure and ground state.", "Tb is calculated as trivalent, with its 4f electrons held in the core, so their moment and levels are left out. Its PAW file is pslibrary's, regenerated with an added f projector that was set by agreement with VASP.", "The ground state's values with spin–orbit coupling are our DFT code's without it, plus the changes that VASP finds in r²SCAN, since our DFT code can't add it with our PAW files that hold 4f electrons in the core."], "caution": "The crystal's structure or ground state is in some doubt; see the notes after the results.", "structure": {"cell": {"a": 6.333}, "sites": [["Tb", "4a", 0, 0, 0], ["Ni", "4c", 0.25, 0.25, 0.25], ["Sb", "4b", 0.5, 0.5, 0.5]], "relaxed_in": "r²SCAN", "starting_structure": "a measured one from the Crystallography Open Database"}, "values": {"mean_charges_e": {"Tb": 1.5, "Ni": -0.69, "Sb": -0.81}, "mean_basin_volumes_Å3": {"Tb": 17.1, "Ni": 16.4, "Sb": 30.0}}, "ground_state": {"method": "r²SCAN", "program": "our DFT code", "energy_above_hull_meV_per_atom": 0, "magnetic_order_without_4f_moments": "none"}, "notes_on_the_results": {"notes": ["The remaining notes are on the crystal's structure and ground state.", "Learned potentials relaxed some other structures of this formula and put them higher, and DFT didn't calculate them, so one may still be lower.", "Without spin–orbit coupling, a narrow gap in r²SCAN of a compound of Sb, Te, Hg or Tl can be too wide as well as too narrow."]}, "run_times": {"this_property": ["Our DFT code, r²SCAN single point with Bader charges (3 atoms, 9×9×9 k-mesh): 5 s on 4 vCPUs (AMD EPYC)."]}}